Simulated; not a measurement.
{"material": "amorphous Si₂₅Sb₁₀As₇Se₅₈", "family": "infrared chalcogenide glasses", "design": {"base": "Se", "second": "Sb", "second_percent": 10, "third": "As", "third_percent": 7, "fourth": "Si", "fourth_percent": 25}, "nominal_atomic_percent": {"As": 7.0, "Sb": 10.0, "Se": 58.0, "Si": 25.0}, "method": "A learned potential (a NEP) cooled 6 melts of about 100 atoms (starting temperature 1200 K) at 0.7 K/ps, under 0.3 GPa, and another, PET-MAD, annealed them. r²SCAN+rVV10 then relaxed each glass's atoms and volume at 0 K. The melts were cooled under a load, which was chosen to bring six trial glasses near their measured densities. So fast a quench leaves more disorder than a real glass has, and the composition may really crystallise or unmix. VASP then calculated the cells in r²SCAN+rVV10 at one k-point, without spin. A learned potential proposes how the ions follow a strain or a field, and directions in which it slides are pinned. That can leave one cell's modulus a fifth too high. The moduli are Voigt's averages, an upper bound. Neighbours are counted within 0.4 Å of the sum of their covalent radii but not across four-membered rings, and their means are over the atoms. The mean bond length averages each kind of bond's median. The formation energy is from the elements' crystals and molecules, with no correction. The electrons' responses are plain r²SCAN's. The spectrum is of independent electrons on a finer mesh, with the empty bands raised by HSE06's shift. Tauc's line is fitted where α is 100,000 to 400,000 per cm. The index is at 1550 nm, from that spectrum alone. The index leaves out the defects' absorption, below the Tauc gap or under 0.25 eV in r²SCAN. A nearly gapless cell's index can be a fifth from the others'.", "check_against_measurements": {"summary": "Against measurements on chalcogenide films and glasses, this method's mean error, and its root-mean-square error in a change, were: density 3% low and 4% (32 cases, and 1 with no value); Young's modulus 14% low and 20% (32 cases); index 7% high and 11% (18 cases); dielectric constant κ 4% high and 24% (8 cases, and 2 with no value); Tauc gap 22% low and 29% (27 cases). Over amorphous materials of all sorts, they were 1% high and 2% for 50 bond lengths, and 1% high and 13% for 53 coordination numbers. Between like materials the Tauc gap did no better than predicting no change. There were too few cases to judge dielectric constant κ. No formation energy or thermal conductivity was compared.", "properties": {"density": {"bar": "met", "least_change_taken_as_resolved": "10%"}, "Young's modulus": {"bar": "missed, with an error in a change of 20%, against a bar of 13% and 44% for predicting no change", "least_change_taken_as_resolved": "22%"}, "refractive index": {"bar": "missed, with an error in a change of 11%, against a bar of 3.5% and 22% for predicting no change", "least_change_taken_as_resolved": "13%"}, "mean bond length": {"bar": "missed, with an error in a change of 2.7% among films, against a bar of 2% and 22% for predicting no change", "least_change_taken_as_resolved": "4%"}, "mean coordination number": {"bar": "missed, with an error in a change of 13% (15% among films), against a bar of 10% and 69% for predicting no change", "least_change_taken_as_resolved": "17%"}}, "failed": {"Tauc gap, between like materials": "an error in a change of 29%, against a bar of 9% and 24% for predicting no change"}}, "remarks": ["Tauc's line is fitted to the cells' mean r²SCAN spectrum of independent electrons, raised by that much, where α is 100,000 to 400,000 cm⁻¹."], "density_g_per_cm3": {"mean": 3.804, "standard_error": 0.041, "cells": 6}, "youngs_modulus_gpa": {"mean": 14.593, "standard_error": 0.39, "cells": 5}, "refractive_index": {"mean": 2.472, "standard_error": 0.024, "cells": 4}, "static_dielectric_constant": {"mean": 7.966, "standard_error": 0.547, "cells": 2}, "tauc_gap_ev": {"mean": 1.817, "standard_error": 0.096, "cells": 4}, "mean_coordination": {"mean": 2.673, "standard_error": 0.003, "cells": 6}, "mean_bond_length_angstrom": {"mean": 2.379, "standard_error": 0.003, "cells": 6}, "formation_energy_ev_per_atom": {"mean": -0.293, "standard_error": 0.006, "cells": 6}, "neighbours": {"As": {"As": {"number": 0.714, "median_distance_angstrom": 2.47}, "Sb": {"number": 0.571, "median_distance_angstrom": 2.693}, "Se": {"number": 0.857, "median_distance_angstrom": 2.427}, "Si": {"number": 0.786, "median_distance_angstrom": 2.386}}, "Sb": {"As": {"number": 0.4, "median_distance_angstrom": 2.693}, "Sb": {"number": 0.333, "median_distance_angstrom": 2.899}, "Se": {"number": 2.167, "median_distance_angstrom": 2.621}, "Si": {"number": 0.05, "median_distance_angstrom": 2.617}}, "Se": {"As": {"number": 0.104, "median_distance_angstrom": 2.427}, "Sb": {"number": 0.376, "median_distance_angstrom": 2.621}, "Si": {"number": 1.543, "median_distance_angstrom": 2.29}}, "Si": {"As": {"number": 0.221, "median_distance_angstrom": 2.386}, "Sb": {"number": 0.02, "median_distance_angstrom": 2.617}, "Se": {"number": 3.584, "median_distance_angstrom": 2.29}, "Si": {"number": 0.174, "median_distance_angstrom": 2.345}}}, "spectrum": {"note": "Near and below the gap it includes the defect states that so fast a quench leaves.", "photon_energy_ev": [0.8, 1.3, 1.8, 2.3, 2.8, 3.3, 3.8, 4.3, 4.8], "epsilon_2": [0.161, 0.384, 0.864, 1.335, 2.561, 4.096, 5.53, 6.613, 7.075]}, "notes_on_the_results": {"remarks": ["Cell 1 gave no response to a field. Its ε∞ was very uneven or far too large, as a level in the gap can make it, and is left out.", "Cell 2 gave no response to a field. Its gap in r²SCAN is under 0.25 eV, which is too narrow for a finite field.", "Cell 4 gave no elastic constants. They came out unstable, which this method's noise can cause.", "HSE06's highest filled and lowest empty levels at Γ, which may be a defect's, lie 1.18, 0.13, 1.99, 0.71 eV apart in the cells. It puts the six levels on each side of the gap 0.45 eV further apart, on average, than r²SCAN does.", "The cells' own indices are 2.507, 2.484, 2.399, 2.496, and those cells' mean density is 3.846 g/cm³."]}, "run_times": ["melt and quench on a learned NEP in LAMMPS, and an anneal on PET-MAD-S 1.6, 6 runs (96 to 102 atoms): 1,076 to 1,163 s each on 4 vCPUs (AMD EPYC).", "r²SCAN+rVV10 relaxation in VASP, 6 runs (96 to 102 atoms): 604 to 1,930 s each on 16 vCPUs (AMD EPYC, Intel Xeon).", "r²SCAN response to a field in VASP, 3 runs (96 to 102 atoms): 888 to 1,573 s each on 16 vCPUs (Intel Xeon).", "r²SCAN+rVV10 force constants in VASP, 3 runs (96 to 102 atoms): 414 to 614 s each on 16 vCPUs (AMD EPYC, Intel Xeon).", "r²SCAN+rVV10 elastic constants in VASP, 5 runs (96 to 102 atoms): 804 to 1,635 s each on 16 vCPUs (AMD EPYC, Intel Xeon).", "HSE06 levels in VASP, 4 runs (96 to 102 atoms): 127 to 1,504 s each on 16 vCPUs (AMD EPYC, Intel Xeon).", "r²SCAN optical spectrum in VASP, 4 runs (96 to 102 atoms): 371 to 811 s each on 16 vCPUs (AMD EPYC, Intel Xeon).", "r²SCAN response to a field in VASP, with no result: 125 s on 16 vCPUs (Intel Xeon).", "r²SCAN+rVV10 elastic constants in VASP, with no result: 844 s on 16 vCPUs (Intel Xeon)."]}